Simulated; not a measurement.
{"formula": "CaAu2", "space_group": "P6_3/mmc", "property": "relaxed structure and formation energy", "method": {"name": "r²SCAN", "program": "dft", "known_error": "On alloys and other crystals with few anions or none in our tests, it missed measured formation enthalpies by 0.05 eV per atom and volumes by 1.5% on average. Its competing phases and elements may have used any of our builds. Put on one zero, their energies agreed within 0.13 meV per atom in nine of ten, but about one magnetic run in fifty ended in another state."}, "notes": ["The values with spin–orbit coupling rest on a further run, with no atom moved. All the others leave it out.", "The hull is built from a list of measured and predicted phases of these elements, in the same method. Most of those were relaxed by a learned potential and then loosely by DFT, which in a few left the potential's cell as it was.", "In our tests the cohesive energies of 22 transition metals missed by 0.4 eV per atom on average, and a compound carries its elements' errors in proportion.", "The states at the Fermi level are averaged over about 0.1 eV.", "The formation energy is relative to fcc Ca and fcc Au."], "structure": {"cell": {"a": 4.677, "c": 7.157}, "sites": [["Ca", "2b", 0, 0, 0.25], ["Au", "4f", "1/3", "2/3", 0.027]], "relaxed_in": "r²SCAN", "before_relaxation": {"source": "a calculated one from the Alexandria database", "space_group": "P6_3/mmc", "cell": {"a": 4.724, "c": 7.218}, "sites": [["Ca", "2b", 0, 0, 0.25], ["Au", "4f", "1/3", "2/3", 0.0321]]}}, "values": {"formation_energy_eV_per_atom": -0.749, "energy_above_hull_meV_per_atom": 14, "cohesive_energy_eV_per_atom": 3.73, "band_gap_eV": 0.0, "states_at_fermi_level_per_eV_per_atom": 0.32, "unenhanced_sommerfeld_coefficient_mJ_per_K2_per_mol_of_atoms": 0.76, "density_g_per_cm3": 10.63, "volume_Å3_per_atom": 22.6, "magnetic_order": "none", "formation_energy_with_spin_orbit_eV_per_atom": -0.745, "band_gap_with_spin_orbit_eV": 0.0, "states_at_fermi_level_with_spin_orbit_per_eV_per_atom": 0.33, "dimensions_of_bonding": 3, "is_polar": false, "nearest_neighbours_Å": {"Au–Au": 2.73, "Ca–Au": 3.14}, "neighbours": {"Ca": "12 Au (6 at 3.14 and 6 at 3.35 Å) and 2 Ca at 3.58 Å", "Au": "4 Au (3 at 2.73 and 1 at 3.19 Å) and 6 Ca (3 at 3.14 and 3 at 3.35 Å)"}, "lowest_mixture_of_other_formulas": [{"formula": "Ca3Au5", "space_group": "P-62m", "share_of_atoms": 0.727, "formation_energy_eV_per_atom": -0.8, "structure_is_from": "Alexandria"}, {"formula": "Ca2Au7", "space_group": "Cmcm", "share_of_atoms": 0.273, "formation_energy_eV_per_atom": -0.571, "structure_is_by_analogy": true}], "energy_above_that_mixture_meV_per_atom": -11}, "measured": ["Measured on CaAu2 (Imma): volume 21.88 Å³/atom (diffraction)."], "notes_on_the_results": {"notes": ["DFT reaches this structure both by itself and after a learned potential has taken the relaxation's first steps. No distortion of lower symmetry was looked for, except any that an order of spins or orbitals brings, so the crystal may be unstable against one.", "The crystal lies 14 meV per atom above another structure of this formula, a measured one (COD 1510368) in space group Imma. That structure has a formation energy of −0.763 eV per atom and 22.3 Å³ per atom, and is listed with 6 atoms in its primitive cell. On its own mesh of k-points, that structure's gap is zero in r²SCAN.", "No lower state came from starting with parallel spins."]}, "run_times": {"relaxation_and_ground_state": ["The learned potential PET-MAD, first guess at the structure, which DFT may not use (6 atoms): 9 s on 4 vCPUs (AMD EPYC).", "r²SCAN single point, 6 runs (6 atoms): from 6 s (320 k-points, light settings) to 11 s (847 k-points) on 4 vCPUs (AMD EPYC), summing to 53 s.", "r²SCAN relaxation, 2 runs (6 atoms): 10 s (144 k-points, 5 steps) and 23 s (384 k-points, 9 steps) on 4 vCPUs (AMD EPYC).", "r²SCAN relaxation (6 atoms, 847 k-points, 5 steps): 9 s on 16 vCPUs (AMD EPYC).", "r²SCAN single point with band energies (6 atoms, 486 k-points, bands at 138 k-points): 22 s on 4 vCPUs (AMD EPYC).", "r²SCAN single point with density of states (6 atoms, 144 k-points, 1,152-point k-mesh for the density of states): 14 s on 4 vCPUs (AMD EPYC).", "r²SCAN+SOC single point with density of states (6 atoms, 144 k-points, 1,152-point k-mesh for the density of states): 11 s on 16 vCPUs (AMD EPYC).", "Together these used 14 vCPU-minutes."]}}